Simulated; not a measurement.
{"formula": "Ta2IrS6", "space_group": "C2/m", "property": "plasma frequency and Fermi velocity", "method": {"name": "r²SCAN+rVV10", "program": "The DFT code and BoltzTraP2 26.3.1", "known_error": "In our tests on 28 metals, its plasma frequencies missed the measured ones by 13% in the median and were mostly too high, most of all in the magnets Fe and FeSn, at 1.7 and 2.6 times the measured."}, "notes": ["BoltzTraP2 interpolated the bands from 851 irreducible k-points. The sums over the Fermi surface are at 300 K, without spin–orbit coupling. The plasma frequency is Drude's, unscreened. All electrons are taken to have one mean free path λ, which isn't calculated. Correlations that make electrons heavier are left out."], "caution": "Some of these results are doubtful; see the notes after them.", "structure": {"cell": {"a": 12.259, "b": 3.413, "c": 9.673, "beta": 119.26}, "sites": [["Ir", "2a", 0, 0, 0], ["Ta", "4i", 0.3461, 0, 0.6925], ["S", "4i", -0.0063, 0, 0.247], ["S", "4i", 0.322, 0, 0.4143], ["S", "4i", 0.3443, 0, 0.9356]], "relaxed_in": "r²SCAN+rVV10", "starting_structure": "a calculated one from the Alexandria database"}, "values": {"plasma_frequency_eV": 2.29, "rms_fermi_velocity_1e5_m_per_s": 5.27, "resistivity_times_mean_free_path_1e-16_ohm_m2": 49.5, "lowest_plasma_frequency_eV": 0.3, "highest_plasma_frequency_eV": 3.92, "resistivity_times_mean_free_path_along_best_axis_1e-16_ohm_m2": 16.9, "resistivity_times_mean_free_path_along_worst_axis_1e-16_ohm_m2": null}, "ground_state": {"method": "r²SCAN+rVV10", "program": "dft", "energy_above_hull_meV_per_atom": 59, "magnetic_order": "none"}, "notes_on_the_results": {"notes": ["The plasma frequency is 3.92 eV along b, 0.50 at 8° from the normal to the ab plane and 0.30 at 8° from a, with a root mean square of 2.29. On their own k-mesh, these sums have 0.14 states per eV and atom at the Fermi level.", "The resistivity times λ is 16.9 × 10⁻¹⁶ Ω m² along b, 963 at 6° from the normal to the ab plane and 2900 at 6° from a, with a harmonic mean of 49.5. A product of over 999 isn't given as a value, since it is only rough, and the k-mesh's noise can make it far too low.", "Its free electrons move almost only along one direction. Such a metal often opens a gap by a Peierls distortion, which needs a larger cell or less symmetry than the relaxation allows."]}, "run_times": {"this_property": ["r²SCAN+rVV10 single point with band energies, 5 runs (9 atoms, 288 k-points): from 10 s (bands at 320 k-points) to 19 s (bands at 851 k-points) on 16 vCPUs (AMD EPYC), summing to 63 s.", "BoltzTraP2, band interpolation and Boltzmann transport, 3 runs (9 atoms, 3 bands): from 3 s (125 irreducible k-points) to 5 s (851 irreducible k-points) on 4 vCPUs (AMD EPYC), summing to 11 s.", "Together these used 18 vCPU-minutes."]}}